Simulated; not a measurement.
{"formula": "BaGa2As2O7", "space_group": "R32", "property": "refractive index and optical absorption", "method": {"name": "r²SCAN by independent particles, moved to HSE06's gap, without excitons, local fields, phonons or spin–orbit coupling", "program": "dft", "known_error": "In our tests on 54 crystals with direct gaps over 1.2 eV, it missed the refractive index measured below the gap by 3% on average, while Abbe numbers were about a quarter too high, and absorption near the edge was often only half the measured."}, "notes": ["Coordinates of k are in the reciprocal axes of the conventional cell.", "The remaining notes are on the crystal's structure and ground state.", "The gap in r²SCAN is typically 20 to 30% too narrow, by our tests."], "values": {"refractive_index_at_long_wavelengths": 1.74, "electronic_permittivity": 3.03, "refractive_index_at_589_nm": 1.77, "refractive_index_at_589_nm_by_polarisation": {"across c": 1.79, "along c": 1.73}, "birefringence_at_long_wavelengths": 0.057, "birefringence_at_589_nm": 0.064, "abbe_number": 37, "onset_of_direct_absorption_at_1_per_μm_eV": 5.55, "onset_above_band_gap_eV": 0.14, "onset_of_direct_absorption_at_10_per_μm_eV": 5.56, "direct_absorption_at_589_nm_per_μm": 0, "efficiency_of_an_ideal_solar_cell_0.5_μm_thick_by_direct_absorption_percent": 0.0}, "structure": {"cell": {"a": 5.357, "c": 25.048}, "sites": [["Ba", "3a", 0, 0, 0], ["Ga", "6c", 0, 0, 0.4296], ["As", "6c", 0, 0, 0.2302], ["O", "3b", 0, 0, 0.5], ["O", "18f", 0.019, 0.5953, 0.9336]], "relaxed_in": "r²SCAN", "starting_structure": "a calculated one, made by putting other elements into a structure from the Materials Project or the Crystallography Open Database and relaxing it with the learned potential PET-OMat"}, "ground_state": {"method": "r²SCAN", "program": "dft", "energy_above_hull_meV_per_atom": 0, "magnetic_order": "none"}, "notes_on_the_results": {"notes": ["Every transition is moved up by 0.91 eV, which makes the least direct gap 5.55 eV, as in HSE06. The band gap in HSE06 is 5.41 eV, and without phonons nothing is absorbed between the two.", "The transition across r²SCAN's least direct gap, at a point near k = (0.3, 0.3, 1.4), is weak: its Kane energy 2|p|²/m is 0.85 eV, as a mean over polarisations (1.3 across c and 0.00 along c). The first transition at that point whose mean Kane energy is 1 eV or more lies 1.32 eV higher. But absorption is strong just above that gap, so the transition across the least direct gap doesn't describe the edge.", "The polarisations' onsets lie close together: their spread, from where one reaches 1 per μm to where all do, is 0.04 eV.", "Up to 13 eV, the mean ε₂, smoothed, has 8 peaks, of which the lowest in energy and the most prominent are 1.8 at 5.7 eV, 2.8 at 6.5 eV, 2.8 at 7.4 eV and 2.9 at 10.4 eV.", "The onsets share the error of HSE06's gap. In our tests on crystals other than halides to which it gave 4 to 6 eV, HSE06 missed 14 measured band gaps by 0.4 eV on average, nearly always too narrow, and 28 edges of absorption by as much, either way."]}, "run_times": {"this_property": ["HSE06 single point with band energies (12 atoms, 36 k-points, bands at 4 k-points): 30 s on 16 vCPUs (AMD EPYC).", "r²SCAN single point with independent-particle optics, 2 runs (12 atoms, 108 k-points): 18 s (1 k-point for the optics, 31 empty bands) and 9.1 min (47 empty bands) on 4 vCPUs (AMD EPYC).", "Together these used 46 vCPU-minutes."]}}